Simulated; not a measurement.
{"subject": "A step of wet etching: the Si–Si bond of SiH(SiH₃)₂–SiH₃, attacked in water by OH⁻, with 3 further water molecules", "context": "The cluster is a free molecule that stands for one site of silicon, with no lattice to hold it. The etchant is met in TMAH, KOH and ammonia baths. Clusters and etchants are crossed systematically, so this needn't be a workable etch, and one step's rate isn't a film's etch rate.", "cluster_smiles": "[SiH3][SiH:1]([SiH3])[SiH3:2]", "etchant_smiles": "[OH-:3]", "numbered_atoms": "1 is the centre, 2 leaves it, and 3 or an atom like it attacks. Protons on N, O, S and halogens are free to move, so the names are of the starting forms.", "total_charge": -1, "method": {"search": "A learned potential (OrbMol-v2), with a correction for the solvent that we fitted to DFT, searched at random for the complexes, intermediates and saddles, with protons passing directly or by way of the other molecules. It kept only paths on which the named etchant breaks the named bond, though a water may bind the centre too, and which leave the cluster's other bonds whole. So an attack by another of the molecules, on another bond or on a capping group may be faster. Most of that search ran on a quicker network that we taught to copy the potential, which then refined the lowest. All structures are closed shells, so no path by way of radicals, or of the solid's own electrons and holes, was searched.", "structures_and_vibrations": "B3LYP-D4 in PySCF, in a C-PCM continuum of water with SMD's radii (but at least 2 Å for metals), then converged the lowest candidates, followed each saddle downhill to both its ends by relaxations in short steps, and gave the vibrations, by differences of its forces. Its basis is def2-SVP on H to F, and def2-TZVP on heavier atoms without the main groups' f functions, with diffuse functions on N, chalcogens and halogens. Every structure, vibration and energy here is from DFT or beyond. ", "energies": "Final energies are single points by PySCF, in the def2-TZVPD basis with density fitting, in SMD's continuum of water at 25 °C, with SMD18's radii for Br and I and at least 2 Å for each metal. Elements past Kr have def2's scalar-relativistic core potentials, and there is no other relativity, no spin–orbit coupling and no counterpoise correction. The second continuum is C-PCM, with 1.2 times the van der Waals radii (1.32 Å for H, and at least 2.4 Å for metals) and no surface tensions. The values in a vacuum are on the same structures. There most ions with two or more negative charges don't bind their last electrons, which only the basis holds in. CCSD(T) is a composite estimate of its basis limit in a vacuum, with ωB97M-V's solvation energy added: Hartree–Fock in quadruple zeta, MP2's correlation extrapolated from triple and quadruple zeta (both by PySCF), and Psi4's DLPNO-CCSD(T) less its local MP2 in triple zeta, with its normal cut-offs, but for a tight one on pairs and looser ones on triples. The bases are jun-cc-pV(n+d)Z for H, B to F and Al to Cl, cc-pwCVnZ for the d block, and aug-cc-pwCVnZ less its highest diffuse shell for the heavier p block, with core potentials from Cu on. The d block's outer cores and the heavier p block's d shells are correlated, and other cores are frozen. On 14 small reactions of ours, the local approximation was 0.014 eV (0.6% of their mean size) from canonical CCSD(T) on average, and at most 0.04 eV (3%), and bound every complex a little too weakly.", "charges_and_bond_orders": "Charges, Wiberg's bond orders (both in intrinsic atomic orbitals) and frontier levels are ωB97M-V's in SMD. Atoms are numbered by their lines in that point's own structure, and angles are in degrees.", "free_energies": "A free energy adds to each method's energy the zero-point and thermal terms of a rigid rotor and harmonic oscillator, with Grimme's free-rotor entropy for soft modes, at 1 mol/L. Each state is the lowest arrangement that was found for it, with no symmetry number or entropy of conformers, so values are for one bond. Changes of conformer and of hydrogen bonds, the moves of protons away from an intermediate's centre or within the reactants' and products' complexes, and a metal's uptake of water are all taken to be fast.", "barriers_and_rates": "The barrier is the largest rise in free energy along the path, from the separate reactants, their complex, or any intermediate that is reached before that rise's top. B3LYP-D4, with estimated thermal terms, judges which minima off the path are so reached. But where such a minimum seemed deep enough to raise the barrier, and its way in lay within about 30 kJ/mol of that top, ωB97M-V at 25 °C settles it for all methods. Every method's barrier is along the path that is lowest by ωB97M-V, which needn't be its own lowest. Rates are Eyring's, with no tunnelling or recrossing. The continuum is that of pure water at 25 °C at every temperature, which is a rough stand-in for a hot or concentrated bath, and its own entropy is counted in the energy. Bringing molecules together costs a gas's entropy here, so a barrier from the separate reactants probably grows too fast with temperature, by roughly 15 kJ/mol in 100 K, and these rates give no reliable activation energy."}, "known_errors": "These calculations missed their check against measurements, in every method. On 31 measured rates of molecules in water, ωB97M-V's barriers are 13 kJ/mol (17%) off on average, which is over a hundredfold in rate. It orders 49 of 53 clearly different pairs of molecules' rates rightly, but its differences are about as far off as the measured ones are large. Against 19 etch rates of Si, Ge and their compounds, each taken as one site's barrier, it's 27 kJ/mol (30%) off, and orders only 16 of 21 clear pairs rightly, so it doesn't predict selectivities. Its 22 activation energies are 30 kJ/mol (51%) too low on average. No molecule tested an oxidation, fluoride's attack on Si, or any bond of Si or Ge but Si–O, and nothing tested HfO₂, ZrO₂, a low-k film or any III–V compound but AlN. For Si–Si and Si–H bonds, ωB97M-V's barriers are 4 kJ/mol (5%) off on average against five etch rates of silicon, in baths with no oxidant. Water's own path also runs in such a bath, so a barrier above water's doesn't mean that this etchant slows the step. In our own tests, three new searches in place of the one, with an earlier and less thorough way of following them up, moved 102 barriers by 4 kJ/mol (6%) on average, 13 of them by over 10, and by at most 26. Converging and vibrating the structures again in a triple-zeta basis on every atom moved 21 smaller cases' barriers by 1.2 kJ/mol (1.4%) on average, and by at most 4. The forces leave out the grid's response. Adding it, on a finer grid, moved 34 structures' free energies by 0.3 kJ/mol on average (0.4% of a typical barrier), and by at most 3.", "separate_reactants": {"about": "The zero of every level is the cluster alone at 1 mol/L, and the etchant together with its waters at 1 mol/L, each in the continuum.", "cluster": {"centre": "Si2", "centre's_charge": -0.0, "centre's_neighbours": [{"atoms": "Si2–Si4", "group": "SiH₃, which leaves", "length_ang": 2.346, "bond_order": 1.0, "charge": 0.41}, {"atoms": "Si2–Si1", "group": "SiH₃", "length_ang": 2.346, "bond_order": 1.0, "charge": 0.41, "angle_from_the_leaving_atom": 110}, {"atoms": "Si2–Si3", "group": "SiH₃", "length_ang": 2.346, "bond_order": 1.0, "charge": 0.41, "angle_from_the_leaving_atom": 110}, {"atoms": "Si2–H8", "group": "H", "length_ang": 1.491, "bond_order": 0.96, "charge": -0.09, "angle_from_the_leaving_atom": 109}], "highest_filled_eV": -9.767, "lowest_empty_eV": 1.078}, "etchant_with_its_waters": {"molecules": "OH⁻ + 3 H₂O", "highest_filled_eV": -9.85}}, "mechanism": "associative: the centre takes a new group, and the bond breaks afterwards", "lowest_path_found": [{"point": "the reactants' complex", "molecules": "Si₄H₁₀ + OH⁻ + 3 H₂O", "free_energy_at_25_C_kJ_per_mol": {"ωB97M-V": 35.5, "PBE0-D3(BJ)": 35.3, "r²SCAN-D4": 34.9, "LC-ωPBE-D3(BJ)": 36.1, "CCSD(T)": 37.5, "ωB97M-V in C-PCM": 42.7}, "energy_without_thermal_terms_by_ωB97M-V_kJ_per_mol": -20.4, "centre": "Si2", "centre's_charge": -0.0, "centre's_neighbours": [{"atoms": "Si2–Si4", "group": "SiH₃, which leaves", "length_ang": 2.345, "bond_order": 1.0, "charge": 0.41}, {"atoms": "Si2–Si1", "group": "SiH₃", "length_ang": 2.346, "bond_order": 1.0, "charge": 0.41, "angle_from_the_leaving_atom": 109}, {"atoms": "Si2–Si3", "group": "SiH₃", "length_ang": 2.345, "bond_order": 1.0, "charge": 0.41, "angle_from_the_leaving_atom": 110}, {"atoms": "Si2–H12", "group": "H", "length_ang": 1.489, "bond_order": 0.96, "charge": -0.09, "angle_from_the_leaving_atom": 110}]}, {"point": "saddle 1", "what": "Between the two ends of its descents, Si2–O5 forms.", "unstable_mode_per_cm": "88i", "that_mode_mostly_changes": ["Si2–O5"], "free_energy_at_25_C_kJ_per_mol": {"ωB97M-V": 50.6, "PBE0-D3(BJ)": 57.3, "r²SCAN-D4": 52.6, "LC-ωPBE-D3(BJ)": 60.2, "CCSD(T)": 59.3, "ωB97M-V in C-PCM": 44.7}, "energy_without_thermal_terms_by_ωB97M-V_kJ_per_mol": -20.6, "centre": "Si2", "centre's_charge": 0.15, "centre's_neighbours": [{"atoms": "Si2–Si4", "group": "SiH₃, which leaves", "length_ang": 2.341, "bond_order": 0.98, "charge": 0.39}, {"atoms": "Si2–Si1", "group": "SiH₃", "length_ang": 2.339, "bond_order": 0.98, "charge": 0.39, "angle_from_the_leaving_atom": 120}, {"atoms": "Si2–Si3", "group": "SiH₃", "length_ang": 2.34, "bond_order": 0.98, "charge": 0.39, "angle_from_the_leaving_atom": 119}, {"atoms": "Si2–O5", "group": "OH", "length_ang": 2.168, "bond_order": 0.21, "charge": -0.9, "hydrogen_bonds_accepted": 2, "angle_from_the_leaving_atom": 84}, {"atoms": "Si2–H12", "group": "H", "length_ang": 1.556, "bond_order": 0.79, "charge": -0.25, "angle_from_the_leaving_atom": 97}]}, {"point": "intermediate 1", "what": "an adduct", "molecules": "Si₄H₁₁O⁻ + 3 H₂O", "free_energy_at_25_C_kJ_per_mol": {"ωB97M-V": 36.5, "PBE0-D3(BJ)": 41.6, "r²SCAN-D4": 40.6, "LC-ωPBE-D3(BJ)": 50.3, "CCSD(T)": 44.7, "ωB97M-V in C-PCM": 30.1}, "energy_without_thermal_terms_by_ωB97M-V_kJ_per_mol": -32.7, "centre": "Si2", "centre's_charge": 0.4, "centre's_neighbours": [{"atoms": "Si2–Si4", "group": "SiH₃, which leaves", "length_ang": 2.341, "bond_order": 0.96, "charge": 0.33}, {"atoms": "Si2–Si1", "group": "SiH₃", "length_ang": 2.341, "bond_order": 0.96, "charge": 0.33, "angle_from_the_leaving_atom": 115}, {"atoms": "Si2–Si3", "group": "SiH₃", "length_ang": 2.574, "bond_order": 0.69, "charge": 0.11, "angle_from_the_leaving_atom": 86}, {"atoms": "Si2–O8", "group": "OH", "length_ang": 1.853, "bond_order": 0.4, "charge": -0.88, "hydrogen_bonds_accepted": 2, "angle_from_the_leaving_atom": 98}, {"atoms": "Si2–H12", "group": "H", "length_ang": 1.498, "bond_order": 0.88, "charge": -0.16, "angle_from_the_leaving_atom": 120}]}, {"point": "saddle 2", "what": "Between the two ends of its descents, Si2–Si4 breaks.", "unstable_mode_per_cm": "76i", "that_mode_mostly_changes": ["Si2–Si4"], "free_energy_at_25_C_kJ_per_mol": {"ωB97M-V": 56.9, "PBE0-D3(BJ)": 61.0, "r²SCAN-D4": 58.8, "LC-ωPBE-D3(BJ)": 75.2, "CCSD(T)": 63.8, "ωB97M-V in C-PCM": 48.9}, "energy_without_thermal_terms_by_ωB97M-V_kJ_per_mol": -7.0, "centre": "Si2", "centre's_charge": 0.49, "centre's_neighbours": [{"atoms": "Si2–Si4", "group": "SiH₃, which leaves", "length_ang": 2.749, "bond_order": 0.51, "charge": -0.02}, {"atoms": "Si2–Si1", "group": "SiH₃", "length_ang": 2.345, "bond_order": 0.95, "charge": 0.34, "angle_from_the_leaving_atom": 85}, {"atoms": "Si2–Si3", "group": "SiH₃", "length_ang": 2.345, "bond_order": 0.95, "charge": 0.34, "angle_from_the_leaving_atom": 87}, {"atoms": "Si2–O5", "group": "OH", "length_ang": 1.736, "bond_order": 0.6, "charge": -0.84, "hydrogen_bonds_accepted": 2, "angle_from_the_leaving_atom": 85}, {"atoms": "Si2–H12", "group": "H", "length_ang": 1.537, "bond_order": 0.74, "charge": -0.25, "angle_from_the_leaving_atom": 172}]}, {"point": "intermediate 2", "what": "an intermediate with the bond broken and a new group on the centre", "molecules": "Si₃H₈O + SiH₃⁻ + 3 H₂O", "free_energy_at_25_C_kJ_per_mol": {"ωB97M-V": 45.8, "PBE0-D3(BJ)": 54.9, "r²SCAN-D4": 49.8, "LC-ωPBE-D3(BJ)": 67.6, "CCSD(T)": 53.6, "ωB97M-V in C-PCM": 40.5}, "energy_without_thermal_terms_by_ωB97M-V_kJ_per_mol": -12.5, "centre": "Si2", "centre's_charge": 0.65, "centre's_neighbours": [{"atoms": "Si2–Si4", "group": "SiH₃, which leaves", "length_ang": 4.048, "bond_order": 0.03, "charge": -0.22}, {"atoms": "Si2–Si1", "group": "SiH₃", "length_ang": 2.353, "bond_order": 0.97, "charge": 0.35, "angle_from_the_leaving_atom": 69}, {"atoms": "Si2–Si3", "group": "SiH₃", "length_ang": 2.348, "bond_order": 0.98, "charge": 0.37, "angle_from_the_leaving_atom": 145}, {"atoms": "Si2–O5", "group": "OH", "length_ang": 1.671, "bond_order": 0.74, "charge": -0.88, "hydrogen_bonds_accepted": 2, "angle_from_the_leaving_atom": 48}, {"atoms": "Si2–H12", "group": "H", "length_ang": 1.493, "bond_order": 0.9, "charge": -0.16, "angle_from_the_leaving_atom": 105}]}, {"point": "saddle 3", "what": "Between the two ends of its descents, H23 moves from O7 to Si4.", "unstable_mode_per_cm": "800i", "that_mode_mostly_changes": ["O7–H23", "Si4–H23"], "free_energy_at_25_C_kJ_per_mol": {"ωB97M-V": 47.0, "PBE0-D3(BJ)": 52.6, "r²SCAN-D4": 43.3, "LC-ωPBE-D3(BJ)": 65.7, "CCSD(T)": 54.6, "ωB97M-V in C-PCM": 42.4}, "energy_without_thermal_terms_by_ωB97M-V_kJ_per_mol": -6.8, "centre": "Si2", "centre's_charge": 0.66, "centre's_neighbours": [{"atoms": "Si2–Si4", "group": "SiH₃, which leaves", "length_ang": 4.017, "bond_order": 0, "charge": -0.08}, {"atoms": "Si2–Si1", "group": "SiH₃", "length_ang": 2.35, "bond_order": 0.97, "charge": 0.35, "angle_from_the_leaving_atom": 141}, {"atoms": "Si2–Si3", "group": "SiH₃", "length_ang": 2.356, "bond_order": 0.96, "charge": 0.34, "angle_from_the_leaving_atom": 70}, {"atoms": "Si2–O7", "group": "OH", "length_ang": 1.656, "bond_order": 0.78, "charge": -0.92, "hydrogen_bonds_accepted": 2, "angle_from_the_leaving_atom": 45}, {"atoms": "Si2–H12", "group": "H", "length_ang": 1.495, "bond_order": 0.89, "charge": -0.17, "angle_from_the_leaving_atom": 109}], "other_changing_bonds": [{"atoms": "Si4–H23", "length_ang": 1.919, "bond_order": 0.45}, {"atoms": "O7–H23", "length_ang": 1.16, "bond_order": 0.46}]}, {"point": "the products' complex", "molecules": "Si₃H₇O⁻ + SiH₄ + 3 H₂O", "free_energy_at_25_C_kJ_per_mol": {"ωB97M-V": -52.7, "PBE0-D3(BJ)": -32.1, "r²SCAN-D4": -46.4, "LC-ωPBE-D3(BJ)": -36.2, "CCSD(T)": -46.7, "ωB97M-V in C-PCM": -50.8}, "energy_without_thermal_terms_by_ωB97M-V_kJ_per_mol": -113.9, "centre": "Si2", "centre's_charge": 0.74, "centre's_neighbours": [{"atoms": "Si2–Si4", "group": "SiH₄, which leaves", "length_ang": 4.632, "bond_order": 0, "charge": 0.56}, {"atoms": "Si2–Si1", "group": "SiH₃", "length_ang": 2.363, "bond_order": 0.93, "charge": 0.3}, {"atoms": "Si2–Si3", "group": "SiH₃", "length_ang": 2.366, "bond_order": 0.93, "charge": 0.29}, {"atoms": "Si2–O8", "group": "O", "length_ang": 1.611, "bond_order": 0.93, "charge": -1.07, "hydrogen_bonds_accepted": 2}, {"atoms": "Si2–H12", "group": "H", "length_ang": 1.504, "bond_order": 0.86, "charge": -0.2}]}], "barrier": {"at_25_C_kJ_per_mol": {"ωB97M-V": 56.9, "PBE0-D3(BJ)": 61.0, "r²SCAN-D4": 58.8, "LC-ωPBE-D3(BJ)": 75.2, "CCSD(T)": 63.8, "ωB97M-V in C-PCM": 48.9}, "range_over_the_methods_kJ_per_mol": 26.3, "that_range_as_percent_of_ωB97M-V's_barrier": 46, "by_ωB97M-V_it_runs": "from the separate reactants to saddle 2", "its_parts_by_ωB97M-V_kJ_per_mol": {"energy_in_a_vacuum": -84.8, "the_continuum": 77.8, "zero_point_energy": 10.7, "thermal_enthalpy": -0.9, "minus_T_times_entropy": 54.1}, "the_same_rise_by_the_structures'_B3LYP-D4_kJ_per_mol": 79.5}, "rates": [{"celsius": 25, "barrier_by_ωB97M-V_kJ_per_mol": 56.9, "log10_of_the_rate_per_second_with_1_mol_per_L_of_etchant": {"ωB97M-V": 2.8, "PBE0-D3(BJ)": 2.1, "r²SCAN-D4": 2.5, "LC-ωPBE-D3(BJ)": -0.4, "CCSD(T)": 1.6, "ωB97M-V in C-PCM": 4.2}, "log10_of_the_dilute_rate_constant_from_the_separate_reactants_by_ωB97M-V_L_per_mol_s": 2.8}, {"celsius": 80, "barrier_by_ωB97M-V_kJ_per_mol": 66.7, "log10_of_the_rate_per_second_with_1_mol_per_L_of_etchant": {"ωB97M-V": 3.0, "PBE0-D3(BJ)": 2.4, "r²SCAN-D4": 2.7, "LC-ωPBE-D3(BJ)": 0.3, "CCSD(T)": 2.0, "ωB97M-V in C-PCM": 4.2}}], "net_reaction": {"about": "That bond's reaction with the neutral reagent, between separate molecules in the continuum with no explicit water, each at 1 mol/L but for water, which is pure. Against eight measured equilibria, ωB97M-V's net reactions are 28 kJ/mol (109%) too favourable for the four in which HF replaces a borate's OH, and 6 (47%) off on average for the rest.", "smiles": "O + [SiH3][SiH]([SiH3])[SiH3] >> O[SiH]([SiH3])[SiH3] + [SiH4]", "free_energy_at_25_C_kJ_per_mol": {"ωB97M-V": -60.4, "PBE0-D3(BJ)": -39.5, "r²SCAN-D4": -52.9, "LC-ωPBE-D3(BJ)": -45.9, "CCSD(T)": -53.1, "ωB97M-V in C-PCM": -64.4}, "energy_without_thermal_terms_by_ωB97M-V_kJ_per_mol": -42.9}, "starts_in_the_search": 27170, "series": ["Si–SiH₃, with H or SiH₃ on the centre, in which what changes is the number of SiH₃ groups on the centre", "SiH–SiH₃, with SiH₃ or GeH₃ on the centre, in which what changes is the number of GeH₃ groups on the centre", "MH with three M′H₃ groups, one of which leaves, in which what changes is the elements M and M′", "SiH–SiH₃, with SiH₃ or OSiH₃ on the centre, in which what changes is the number of OSiH₃ groups on the centre", "SiH(SiH₃)₂–SiH₃ with each etchant"], "structures_ang": {"the separate cluster": ["Si -0.854 -2.035 -0.219", "Si -0.554 0.232 0.304", "Si -0.176 1.452 -1.663", "Si 1.281 0.477 1.745", "H 0.366 -2.557 -0.890", "H -1.093 -2.835 1.012", "H -2.010 -2.222 -1.136", "H -1.780 0.748 0.977", "H 1.048 0.942 -2.337", "H 0.017 2.896 -1.365", "H -1.322 1.314 -2.602", "H 1.491 1.907 2.096", "H 1.077 -0.292 3.001", "H 2.510 -0.028 1.078"], "the reactants' complex": ["Si 0.085 1.904 -3.134", "Si 0.170 0.655 -1.150", "Si 1.616 1.729 0.352", "Si 0.956 -1.498 -1.643", "O 1.242 -1.904 2.661", "O -1.269 -1.273 2.343", "O -1.514 1.324 2.447", "O -2.277 -2.248 0.143", "H -0.817 1.264 -4.129", "H 1.446 1.994 -3.727", "H -0.406 3.284 -2.877", "H -1.200 0.579 -0.570", "H 1.089 3.066 0.732", "H 1.821 0.931 1.589", "H 2.938 1.918 -0.303", "H 1.113 -2.322 -0.419", "H 2.285 -1.381 -2.303", "H 0.033 -2.195 -2.578", "H 1.732 -1.108 2.412", "H -1.777 -1.632 3.084", "H -1.888 -1.859 1.001", "H -1.777 1.594 1.556", "H -1.427 0.311 2.396", "H 0.262 -1.652 2.542", "H -2.436 -1.480 -0.424"], "saddle 1": ["Si 0.741 1.325 -1.688", "Si 1.132 0.989 0.594", "Si 2.530 -0.771 1.248", "Si -0.296 1.971 2.168", "O -0.391 -0.552 0.515", "O -0.039 -2.529 -1.180", "O -2.505 -1.877 -2.344", "O -2.678 0.240 -0.508", "H -0.220 0.414 -2.364", "H 0.255 2.719 -1.913", "H 2.034 1.217 -2.427", "H 2.215 2.106 0.611", "H 1.931 -1.581 2.348", "H 2.778 -1.711 0.117", "H 3.871 -0.323 1.726", "H -1.541 2.484 1.529", "H 0.317 3.126 2.888", "H -0.728 0.996 3.212", "H -0.541 -0.958 1.382", "H -0.123 -1.765 -0.520", "H 0.736 -2.311 -1.719", "H -2.684 -1.117 -1.745", "H -1.623 -2.187 -2.038", "H -1.814 -0.043 -0.062", "H -3.359 0.139 0.172"], "intermediate 1": ["Si -0.807 -1.519 -0.548", "Si 0.619 0.303 -0.902", "Si 0.321 -0.143 -3.419", "Si -0.460 2.343 -1.302", "O -1.162 1.086 2.473", "O 1.750 -1.557 2.420", "O -0.529 -1.175 4.037", "O 0.970 0.546 0.902", "H -2.054 -1.308 -1.338", "H -1.230 -1.806 0.855", "H -0.188 -2.776 -1.059", "H 2.076 0.158 -1.214", "H 0.674 -1.545 -3.856", "H 1.282 0.689 -4.232", "H -0.989 0.088 -4.131", "H 0.163 3.090 -2.435", "H -1.873 2.075 -1.699", "H -0.518 3.299 -0.155", "H -1.948 0.969 1.919", "H 1.741 -2.350 1.863", "H 1.495 -0.810 1.813", "H 0.277 -1.421 3.531", "H -0.858 -0.386 3.551", "H -0.393 0.920 1.863", "H 1.639 1.230 1.064"], "saddle 2": ["Si 1.233 1.048 -2.344", "Si -0.251 0.315 -0.684", "Si -2.436 0.892 -1.312", "Si -0.540 -1.910 -2.273", "O 0.125 -0.815 0.580", "O 1.550 0.705 4.134", "O 2.661 -0.392 1.769", "O -0.794 -0.292 3.115", "H 1.539 2.512 -2.299", "H 2.549 0.352 -2.228", "H 0.721 0.747 -3.713", "H 0.003 1.429 0.344", "H -2.615 0.852 -2.791", "H -2.865 2.252 -0.858", "H -3.432 -0.062 -0.739", "H -1.324 -1.651 -3.535", "H 0.740 -2.498 -2.823", "H -1.226 -3.147 -1.729", "H 0.018 -1.746 0.320", "H 1.533 1.673 4.095", "H 0.654 0.422 3.825", "H 2.382 0.023 2.614", "H 1.810 -0.572 1.315", "H -1.526 0.338 3.032", "H -0.510 -0.478 2.186"], "intermediate 2": ["Si -2.498 -0.174 -1.818", "Si -0.441 -0.859 -0.904", "Si 1.318 -0.306 -2.357", "Si -2.939 0.499 1.977", "O -0.155 -0.130 0.572", "O 3.802 0.535 0.914", "O 1.503 2.162 0.509", "O 1.923 -1.078 2.103", "H -2.559 -0.635 -3.234", "H -2.606 1.309 -1.816", "H -3.676 -0.739 -1.109", "H -0.465 -2.344 -0.751", "H 1.197 -1.113 -3.603", "H 1.273 1.133 -2.730", "H 2.644 -0.590 -1.745", "H -3.925 -0.652 2.119", "H -3.865 1.490 1.286", "H -3.045 1.052 3.392", "H -1.035 0.093 1.106", "H 3.202 -0.129 1.336", "H 4.008 0.162 0.044", "H 0.857 1.427 0.549", "H 2.366 1.707 0.620", "H 1.985 -2.033 1.952", "H 1.132 -0.787 1.587"], "saddle 3": ["Si 2.215 1.084 1.060", "Si 0.849 0.697 -0.813", "Si -0.220 2.713 -1.404", "Si -2.977 -0.004 -1.817", "O 1.395 -2.741 2.405", "O 0.842 -3.062 -0.382", "O -0.251 -0.493 -0.474", "O -0.756 -1.061 2.139", "H 3.241 2.116 0.746", "H 2.922 -0.152 1.494", "H 1.406 1.573 2.210", "H 1.737 0.305 -1.950", "H 0.810 3.783 -1.538", "H -0.956 2.637 -2.695", "H -1.177 3.138 -0.347", "H -4.111 -0.986 -1.593", "H -3.684 1.296 -1.494", "H -2.982 0.063 -3.331", "H 2.196 -2.197 2.451", "H 0.419 -2.181 -0.491", "H 1.105 -3.065 0.563", "H -0.622 -0.803 1.190", "H -1.288 -0.344 -0.974", "H 0.650 -2.090 2.414", "H -0.762 -0.226 2.631"], "the products' complex": ["Si -2.439 1.550 -1.215", "Si -1.082 1.589 0.720", "Si -1.792 -0.232 2.051", "Si 0.431 -2.582 -0.611", "O 3.496 -0.301 -0.759", "O 1.428 1.154 -2.010", "O 2.263 0.207 1.720", "O 0.494 1.580 0.387", "H -2.177 2.707 -2.120", "H -3.888 1.593 -0.857", "H -2.225 0.315 -2.020", "H -1.524 2.808 1.483", "H -1.787 -1.521 1.303", "H -3.188 -0.025 2.538", "H -0.932 -0.432 3.254", "H -0.079 -1.307 -1.165", "H 1.498 -3.116 -1.493", "H -0.677 -3.567 -0.540", "H 3.149 -0.192 0.156", "H 0.839 0.508 -2.427", "H 1.021 1.324 -1.098", "H 1.538 0.732 1.244", "H 2.829 0.177 -1.301", "H 1.829 -0.607 2.013", "H 0.977 -2.360 0.748"]}, "run_times": ["search by a learned potential (OrbMol-v2) plus a model of solvation, 3 runs (25 atoms): 570 to 1,072 s each on 32 vCPUs (AMD EPYC, Intel Xeon).", "convergence of saddles, with the descents to their ends, by B3LYP-D4 in C-PCM water, in PySCF, 10 runs (25 atoms): 432 to 1,350 s each on 8 vCPUs (AMD EPYC, Intel Xeon).", "relaxation of the lowest candidates by B3LYP-D4 in C-PCM water, in PySCF, 7 runs (25 atoms): 70 to 873 s each on 8 vCPUs (AMD EPYC, Intel Xeon).", "vibrations by B3LYP-D4 in C-PCM water, in PySCF, 8 runs (14 to 25 atoms): 98 to 777 s each on 16 vCPUs (AMD EPYC, Intel Xeon).", "def2-TZVPD single points in PySCF, in four functionals in SMD water, and in ωB97M-V also in C-PCM and a vacuum, 16 runs (3 to 25 atoms): 18 to 1,079 s each on 4 vCPUs (AMD EPYC, Intel Xeon).", "search by a learned potential (OrbMol-v2) plus a model of solvation, 3 runs (11 to 14 atoms): 17 to 298 s each on 16 vCPUs (AMD EPYC).", "relaxation of the lowest candidates by B3LYP-D4 in C-PCM water, in PySCF, 5 runs (3 to 14 atoms): 15 to 125 s each on 4 vCPUs (AMD EPYC).", "vibrations by B3LYP-D4 in C-PCM water, in PySCF, 4 runs (3 to 12 atoms): 7 to 205 s each on 4 vCPUs (AMD EPYC).", "search by a learned potential (OrbMol-v2) plus a model of solvation, 2 runs (3 to 5 atoms): 10 to 16 s each on 4 vCPUs (AMD EPYC)."]}